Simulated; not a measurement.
{"formula": "Na2S5", "space_group": "Pnma", "property": "band gap", "method": {"name": "HSE06, without phonons or spin–orbit coupling, but for the values that name the coupling", "program": "dft", "known_error": "In our tests on 150 semiconductors to which it gave 1 to 4 eV, HSE06 missed the measured gap by 0.3 eV on average, and was up to about 1 eV too narrow in ionic ones."}, "notes": ["HSE06's band edges were sought on its k-mesh, at points where the ground state's bands lie at or near their edges, and where its own levels pointed to a narrower gap. So a place that symmetry doesn't fix is usually taken from those bands, and is only rough.", "Coordinates of k are in the reciprocal axes of the conventional cell."], "structure": {"cell": {"a": 7.689, "b": 14.558, "c": 5.806}, "sites": [["Na", "4a", 0, 0, 0], ["Na", "4c", 0.0542, 0.25, 0.2085], ["S", "4c", 0.3591, 0.25, 0.7252], ["S", "8d", 0.0424, 0.6342, 0.3877], ["S", "8d", 0.2031, 0.6027, 0.6617]], "relaxed_in": "r²SCAN", "starting_structure": "a measured one from the Crystallography Open Database"}, "values": {"band_gap_eV": 2.8, "gap_type": "direct", "valence_top_at": "near k = (0, 0, 0.3)", "conduction_bottom_at": "near k = (0, 0, 0.3)", "least_direct_gap_eV": 2.8, "band_gap_with_spin_orbit_eV": 2.8}, "ground_state": {"method": "r²SCAN", "program": "dft", "energy_above_hull_meV_per_atom": 0, "band_gap_eV": 2.0, "magnetic_order": "none"}, "notes_on_the_results": {"notes": ["Spin–orbit coupling doesn't change the gap in r²SCAN on this structure, and so is taken not to change HSE06's."]}, "run_times": {"this_property": ["HSE06 single point with band energies (28 atoms, 18 k-points, bands at 8 k-points): 40 s on 32 vCPUs (AMD EPYC).", "r²SCAN+SOC single point with band energies (28 atoms, 18 k-points, with a search for the band edges over many further k-points): 25 s on 16 vCPUs (AMD EPYC).", "Together these used 28 vCPU-minutes.", "Of these, the runs added for a study of the band edges with spin–orbit coupling (methods run: r²SCAN+SOC) used 6.7 vCPU-minutes.", "A calculation may also rest on runs that weren't added for it."]}}